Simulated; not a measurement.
{"what": "The passage of one Ne atom from the gas through monolayer 1H-MoS₂ with a 21.8° tilt boundary of pentagons and heptagons, with S–S bonds.", "series": ["Gases through monolayer 1H-MoS₂ with a 21.8° tilt boundary of pentagons and heptagons, with S–S bonds (the gas changes)", "Ne through openings in monolayer 1H-MoS₂ (the opening changes)"], "method": "Plane-wave PAW DFT in VASP 6.6.1, with Gaussian smearing of 0.01 eV, and a correction of the energy for the cell's dipole. Structures, and every value that names no other method, are from r²SCAN+rVV10 on Γ alone, at its own lattice constant. Structures, paths and vibrations are on quicker settings (450 eV, coarser grids and softer datasets), and the values under energies are single points at 500 eV. At each minimum and top the next lower total moment was tried too. So was the next higher, if the free guest and the empty sheet have that much, if moments were opposed, or if the gap for turning a spin was under 1.2 eV. Where a low-lying state had two or more unpaired electrons on separate atoms, one start with those opposed was tried as well. The values of HSE06+D3(BJ), rev-vdW-DF2, RPBE+D3(0) are single points at those structures, from r²SCAN+rVV10's lowest spin state and any of another total within 0.4 eV, and not their own minima or saddles. D3 is added by the library dftd3, with no three-body term. The periodic cell is neutral, with one guest, and the sheet free-standing, with no substrate or field. Spin is collinear, with no spin–orbit coupling. Energies are static, with no zero-point or thermal terms, except where they say so.", "search": "The learned potential PET-MAD-S 1.6 proposed the structures. It relaxed the gas from 36 random places and turns within the sheet, each at a fixed height and within 2.3 Å of the defect's middle, and from ten above it. From 6 of the lowest of those in which the gas and the sheet stayed whole, it pulled the gas out to both sides, which gave 6 whole ways through. r²SCAN+rVV10 followed the lowest from end to end, by our own optimiser: each image was relaxed across the path, with a spring to its proposed place, and the saddles of any highest humps were then converged with no spring. A saddle's order was tested only in the gas's own vibrations. Minima were relaxed in r²SCAN+rVV10 with every atom free and the cell fixed. No way was tried on which the gas comes out in pieces or changes atoms with the sheet, and reactions weren't searched for, so a lower route or minimum may exist.", "lab_check": "This kind missed four of its five marks against measurements, in r²SCAN+rVV10, one of them only for want of two rates. The barriers out of bilayer silica's cage for Ar, Kr and Xe are 1% under, 11% over and 22% over those that we infer from release temperatures on Ru (Zhong et al., Adv. Funct. Mater. 29, 1806583), so their rise from Ar to Xe is 57% too steep. Ten wells on graphene are 19% deeper in all than values scaled from graphite's, and neon's twice as deep. Three wells' heights are within 4%. Of twelve measured limits on rates through perfect sheets, ten are met, and for two we have no rate. We found no measured barrier for a known vacancy, boundary or hole, so those are unchecked.", "known_errors": "The search can miss a lower path or minimum. Eight random cases were searched again, harder and from another seed: seven gave the same within 2 meV, and one a top 16% higher. In cells 1.8 times as large, three cases on graphene and h-BN had tops and wells within 7%. The other functionals are at the main one's lattice constant, so part of their spread is strain. In graphene and h-BN, RPBE gains about 0.8 eV for each Å by which the sheet's bonds lengthen in all, which can be most of a low barrier, and rev-vdW-DF2 a third of that. On the chalcogenides that turns the relaxations' noise into up to 0.01 eV, or all of helium's well. ", "definitions": "Energies count from the free, relaxed gas and the empty sheet, unless they say otherwise. The path runs from above the sheet to below it. A height is that of the gas's centre of mass over the sheet's middle plane, as that lies about the opening. A well is a minimum in which the gas is whole, and none of its atoms lies within 1.2 times their covalent radii's sum of one of the sheet's. A minimum that fails that test counts as bonded, but for a noble gas's. The energy that is simply called the well's is that of the lowest before the path's first hump, or where the faces are alike, of any deeper one after its last, whose mirror image would come first. One within the opening is any between the first and last humps, and can lie outside the sheet. The contacts are the shortest, and the tightest for the atoms' covalent radii, and needn't be whole shells. An element's widening is the mean move, away from the gas and within the sheet's plane, of its atom that is nearest to the gas and any up to 0.3 Å further.", "doubts": ["Some of these results are doubtful; see the notes after them."], "empty_sheet": {"cell": "Mo40S80", "lattice_constant_A": 3.176, "faces_are_alike": true, "widest_straight_channel_radius_to_the_nuclei_A": 2.02, "cell_moment_muB": 0, "gap_between_the_cells_levels_at_Γ_eV": {"r²SCAN+rVV10": 0.1, "HSE06+D3(BJ)": 0.57}, "about": "The cell holds two opposed boundaries, 10.5 Å apart. Its sides were relaxed beforehand in another program (our DFT code), and scaled to this lattice constant. The second boundary has the other element's like bonds, and the gap can be its."}, "free_gas": {"moment_muB": 0}, "energies": {"top_over_the_free_gas_eV": {"r²SCAN+rVV10": 3.63, "HSE06+D3(BJ)": 3.68}, "well_over_the_free_gas_eV": {"r²SCAN+rVV10": -0.068, "HSE06+D3(BJ)": -0.047, "rev-vdW-DF2": -0.043, "RPBE+D3(0)": -0.039}, "well_within_the_opening_over_the_free_gas_eV": {"r²SCAN+rVV10": 3.12, "HSE06+D3(BJ)": 3.24}, "top_over_the_well_eV": {"r²SCAN+rVV10": 3.7, "HSE06+D3(BJ)": 3.73}, "top_over_the_well_within_the_opening_eV": {"r²SCAN+rVV10": 0.52, "HSE06+D3(BJ)": 0.44}}, "agreement": {"top_over_the_free_gas": "The 2 functionals span 0.050 eV (1% of r²SCAN+rVV10's value), and agree on the sign.", "well_over_the_free_gas": "The 4 functionals span 0.029 eV (43% of r²SCAN+rVV10's value), and agree on the sign."}, "the_gas's_vibrations_per_cm": {"about": "Harmonic, with the sheet held still, and negative where imaginary. Those under about 100 are within the noise.", "at_the_top": [356, 403], "along_the_path": -187}, "what_zero_point_energy_would_add_to_the_top_eV": 0.047, "rates": {"about": "Passages a second through one opening, from the gas at 1 bar, by harmonic transition-state theory with no tunnelling: the prefactor times exp(−top/kT). The prefactor has the ideal gas's free energy, and its vibrations and zero-point energy, free and at the top, with the sheet held still and soft or imaginary modes taken as at least 50 cm⁻¹. It counts one saddle, however many alike there are, and assumes that the opening is empty, so it's rough, by a factor of ten or more. A method whose rate would exceed that at which the gas arrives at the channel is left out.", "at_25_C": {"the_gas's_entropy_J_per_mol_K": 146, "log10_of_arrivals_per_s": 8.6, "log10_of_the_prefactor_per_s": 5.6, "log10_of_the_rate_per_s": {"r²SCAN+rVV10": -55.8, "HSE06+D3(BJ)": -56.6}, "spread_in_decades": 0.8}, "at_400_C": {"the_gas's_entropy_J_per_mol_K": 163, "log10_of_arrivals_per_s": 8.5, "log10_of_the_prefactor_per_s": 5.9, "log10_of_the_rate_per_s": {"r²SCAN+rVV10": -21.3, "HSE06+D3(BJ)": -21.7}, "spread_in_decades": 0.4}}, "well_before_the_top": {"height_A": 4.2, "from_the_axis_A": 0.14, "closest_contacts_A": ["Ne to S 3.39", "Ne to S 3.39", "Ne to S 3.39", "Ne to S 3.39"], "bader_charge_e": -0.01, "largest_move_of_a_sheet_atom_A": 0.0, "cell_moment_muB": 0, "gap_between_the_cells_levels_at_Γ_eV": {"r²SCAN+rVV10": 0.1, "HSE06+D3(BJ)": 0.58}}, "well_within_the_opening": {"height_A": 0.0, "from_the_axis_A": 0.17, "closest_contacts_A": ["Ne to Mo 2.27", "Ne to Mo 2.46", "Ne to Mo 2.46"], "widening_A": {"Mo": 0.2}, "largest_move_of_a_sheet_atom_A": 0.2, "cell_moment_muB": 0, "largest_opposed_moments_in_the_atoms'_spheres_muB": {"r²SCAN+rVV10": [0.71, -0.71], "HSE06+D3(BJ)": [0.82, -0.82]}, "gap_between_the_cells_levels_at_Γ_eV": {"r²SCAN+rVV10": 0.06, "HSE06+D3(BJ)": 0.52}}, "top_of_the_path": {"height_A": 1.03, "from_the_axis_A": 0.01, "closest_contacts_A": ["Ne to Mo 2.34", "Ne to Mo 2.66", "Ne to Mo 2.66"], "widening_A": {"Mo": 0.19}, "largest_move_of_a_sheet_atom_A": 0.29, "cell_moment_muB": 0, "largest_opposed_moments_in_the_atoms'_spheres_muB": {"r²SCAN+rVV10": [0.66, -0.66], "HSE06+D3(BJ)": [0.77, -0.77]}, "gap_between_the_cells_levels_at_Γ_eV": {"r²SCAN+rVV10": 0.06, "HSE06+D3(BJ)": 0.52}, "energy_of_deforming_the_sheet_alone_eV": 0.97}, "path": {"about": "In r²SCAN+rVV10 on the quicker settings, with the smearing's entropy. Here energies count from the first image, in which the gas is already near the sheet, at about -0.05 eV from the free gas. The images include the saddles that were climbed. The others are only roughly relaxed, on springs, and can lie a few per cent over those. Of two humps that mirror each other only one was climbed. ", "images_height_A": [4.67, 4.13, 3.6, 3.08, 2.55, 2.02, 1.5, 1.03, 0.48, -0.02, -0.51, -1.02, -1.53, -2.06, -2.59, -3.11, -3.64, -4.14, -4.67], "images_eV": [0.0, -0.01, 0.06, 0.4, 1.16, 2.27, 3.35, 3.69, 3.58, 3.33, 3.6, 3.82, 3.29, 2.19, 1.1, 0.37, 0.05, -0.01, 0.0], "saddles": [{"height_A": 1.03, "eV": 3.69}]}, "structures": {"about": "Cartesian positions in Å, from r²SCAN+rVV10, of the guest and then of 30 of the sheet's atoms about its way.", "cell": [[16.949, 0.0, 0.0], [0.0, 20.992, 0.0], [0.0, 0.0, 17.0]], "empty": ["Mo -0.55 2.24 0.00", "S -1.19 3.99 1.55", "S -1.19 3.99 -1.54", "S -1.87 1.03 1.67", "S -1.87 1.03 -1.67", "S 1.22 1.80 1.53", "S 1.22 1.80 -1.53", "Mo 2.41 3.28 0.00", "Mo -0.55 -2.24 0.00", "S 1.22 -1.80 1.53", "S 1.22 -1.80 -1.53", "S -1.87 -1.03 1.67", "S -1.87 -1.03 -1.67", "S -1.20 -3.99 1.54", "S -1.20 -3.99 -1.55", "S 4.20 3.06 1.60", "S 4.20 3.06 -1.60", "S -4.80 0.00 1.56", "S -4.80 0.00 -1.56", "Mo 2.41 -3.28 0.00", "Mo -3.67 1.41 0.00", "Mo 4.80 1.41 0.00", "Mo 4.80 -1.41 0.00", "S 4.20 -3.06 1.60", "S 4.20 -3.06 -1.60", "Mo 1.90 0.00 0.00", "S 3.68 0.00 1.56", "S 3.68 0.00 -1.56", "Mo -3.67 -1.41 0.00", "S -4.28 -3.06 -1.60"], "well_before_the_top": ["Ne 0.14 0.00 4.20", "Mo -0.55 2.24 0.00", "S -1.19 3.99 1.55", "S -1.19 3.99 -1.54", "S -1.87 1.03 1.67", "S -1.87 1.03 -1.67", "S 1.22 1.80 1.53", "S 1.22 1.80 -1.53", "Mo 2.41 3.28 0.00", "Mo -0.55 -2.24 0.00", "S 1.22 -1.80 1.53", "S 1.22 -1.80 -1.53", "S -1.87 -1.03 1.67", "S -1.87 -1.03 -1.67", "S -1.19 -3.99 1.55", "S -1.19 -3.99 -1.54", "S 4.20 3.06 1.60", "S 4.20 3.06 -1.60", "S -4.80 0.00 1.57", "S -4.80 0.00 -1.56", "Mo 2.41 -3.28 0.00", "Mo -3.67 1.41 0.00", "Mo 4.80 1.41 0.00", "Mo 4.80 -1.41 0.00", "S 4.20 -3.06 1.60", "S 4.20 -3.06 -1.60", "Mo 1.89 0.00 0.00", "S 3.68 0.00 1.57", "S 3.68 0.00 -1.56", "Mo -3.67 -1.41 0.00", "S -4.28 -3.06 -1.60"], "well_within_the_opening": ["Ne -0.17 0.00 -0.01", "Mo -0.63 2.42 0.00", "S -1.22 4.09 1.59", "S -1.22 4.09 -1.57", "S -1.92 1.06 1.68", "S -1.92 1.07 -1.69", "S 1.25 1.82 1.50", "S 1.25 1.83 -1.50", "Mo 2.43 3.34 0.01", "Mo -0.63 -2.42 -0.01", "S 1.25 -1.83 1.49", "S 1.25 -1.83 -1.51", "S -1.92 -1.07 1.68", "S -1.92 -1.06 -1.70", "S -1.22 -4.09 1.57", "S -1.22 -4.09 -1.59", "S 4.20 3.07 1.60", "S 4.20 3.08 -1.59", "S -4.81 0.00 1.56", "S -4.81 0.00 -1.57", "Mo 2.43 -3.34 -0.01", "Mo -3.70 1.42 0.00", "Mo 4.81 1.42 0.00", "Mo 4.81 -1.42 -0.01", "S 4.20 -3.08 1.59", "S 4.20 -3.08 -1.61", "Mo 2.10 0.00 -0.01", "S 3.76 0.00 1.61", "S 3.76 0.00 -1.62", "Mo -3.70 -1.42 -0.01", "S -4.29 -3.08 -1.61"], "top_of_the_path": ["Ne 0.01 0.00 1.18", "Mo -0.61 2.39 0.18", "S -1.22 4.13 1.66", "S -1.19 4.01 -1.47", "S -2.09 1.08 1.85", "S -1.84 1.05 -1.45", "S 1.37 1.99 1.63", "S 1.20 1.77 -1.35", "Mo 2.45 3.37 0.03", "Mo -0.61 -2.39 0.18", "S 1.37 -1.99 1.63", "S 1.20 -1.77 -1.35", "S -2.09 -1.08 1.85", "S -1.84 -1.05 -1.45", "S -1.22 -4.13 1.66", "S -1.19 -4.01 -1.47", "S 4.25 3.11 1.60", "S 4.19 3.06 -1.60", "S -4.90 0.00 1.61", "S -4.79 0.00 -1.54", "Mo 2.45 -3.37 0.03", "Mo -3.74 1.42 0.07", "Mo 4.81 1.42 0.02", "Mo 4.81 -1.42 0.02", "S 4.25 -3.11 1.60", "S 4.19 -3.06 -1.60", "Mo 2.08 0.00 0.12", "S 3.80 0.00 1.68", "S 3.70 0.00 -1.54", "Mo -3.74 -1.42 0.07", "S -4.26 -3.06 -1.56"]}, "notes_on_the_results": {"doubts": ["A run on the finer k-mesh gave no result, so all values are from the coarser one."]}, "run_times": ["r²SCAN+rVV10 relaxations of the perfect sheet's unit in VASP, at eight lattice constants (3 atoms): 1,317 s on 8 vCPUs (AMD EPYC).", "r²SCAN+rVV10 relaxation in VASP, with any trials of other spin states, 6 runs (120 to 121 atoms): 13,341 to 26,911 s each on 32 vCPUs (AMD EPYC, Intel Xeon).", "a search for resting places and paths, by the learned potential PET-MAD-S 1.6 (121 atoms): 473 s on 8 vCPUs (Intel Xeon).", "r²SCAN+rVV10 relaxation of one image across its path, in VASP, 19 runs (121 atoms): 965 to 5,570 s each on 16 vCPUs (AMD EPYC, Intel Xeon).", "r²SCAN+rVV10 search for a saddle in VASP, with the guest's vibrations and any trials of other spin states there (121 atoms): 13,968 s on 32 vCPUs (AMD EPYC).", "single points in VASP, with any trials of other spin states, by r²SCAN+rVV10, rev-vdW-DF2, RPBE+D3(0), 2 runs (120 to 121 atoms): 23,058 to 25,813 s each on 16 vCPUs (AMD EPYC).", "a hybrid's single point in VASP, with no result as it passed its time limit, 2 runs: 54,004 s each on 32 vCPUs (AMD EPYC).", "single points in VASP, with any trials of other spin states, by r²SCAN+rVV10, HSE06+D3(BJ), 2 runs (120 to 121 atoms): 34,223 to 49,395 s each on 60 vCPUs (Intel Xeon).", "single points in VASP, with no result as it passed its time limit, 2 runs: 54,004 s each on 16 vCPUs (Intel Xeon).", "single points in VASP, with no result as it passed its time limit, 2 runs: 54,004 s each on 32 vCPUs (AMD EPYC).", "single points in VASP, with any trials of other spin states, by r²SCAN+rVV10, HSE06+D3(BJ), 2 runs (121 atoms): 39,180 to 51,529 s each on 32 vCPUs (AMD EPYC, Intel Xeon).", "single points in VASP, with any trials of other spin states, by r²SCAN+rVV10 (120 atoms): 33,761 s on 16 vCPUs (AMD EPYC).", "single points in VASP, with any trials of other spin states, by r²SCAN+rVV10, rev-vdW-DF2, RPBE+D3(0) (1 atoms): 269 s on 8 vCPUs (AMD EPYC).", "single points in VASP, with any trials of other spin states, by r²SCAN+rVV10, HSE06+D3(BJ) (1 atoms): 197 s on 8 vCPUs (AMD EPYC).", "single points in VASP, with any trials of other spin states, by r²SCAN+rVV10 (1 atoms): 58 s on 8 vCPUs (AMD EPYC)."]}